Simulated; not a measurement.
{"formula": "Ba2Mn(BO3)2", "space_group": "R-3m", "property": "refractive index and optical absorption", "method": {"name": "r²SCAN+U by independent particles, moved to HSE06's gap, without excitons, local fields, phonons or spin–orbit coupling", "program": "dft", "known_error": "We have no test on magnets, and in our tests on 54 other crystals with direct gaps over 1.2 eV, it missed the refractive index measured below the gap by 3% on average."}, "notes": ["In a magnet one shift for all transitions is crude, and those within an ion's own shell, which colour many such crystals, are missing.", "The onsets share the error of HSE06's gap. We have no test on such salts of divalent manganese, and in our tests on ten ionic halides without moments, to which it gave 4 to 6 eV, HSE06 was 1.1 to 2.6 eV narrower than the measured band gap.", "The remaining notes are on the crystal's structure and ground state.", "In our tests on oxides of divalent Mn or Ni, the gap in r²SCAN with a U was mostly too narrow, by up to 1.8 eV.", "r²SCAN+U can choose the wrong magnetic order, or give one to a crystal that really has none."], "structure": {"cell": {"a": 5.419, "c": 16.797}, "sites": [["Ba", "6c", 0, 0, 0.2235], ["Mn", "3a", 0, 0, 0], ["B", "6c", 0, 0, 0.4133], ["O", "18h", 0.1476, 0.8524, 0.5871]], "relaxed_in": "r²SCAN+U (U = 1.7 eV on Mn)", "starting_structure": "a calculated one from the Open Quantum Materials Database"}, "values": {"refractive_index_at_long_wavelengths": 1.82, "electronic_permittivity": 3.32, "refractive_index_at_589_nm": 1.84, "refractive_index_at_589_nm_by_polarisation": {"across c": 1.87, "along c": 1.78}, "birefringence_at_long_wavelengths": 0.087, "birefringence_at_589_nm": 0.092, "abbe_number": 51, "onset_of_direct_absorption_at_1_per_μm_eV": 5.82, "onset_above_band_gap_eV": 0.77, "onset_of_direct_absorption_at_10_per_μm_eV": 6.77, "direct_absorption_at_589_nm_per_μm": 0, "efficiency_of_an_ideal_solar_cell_0.5_μm_thick_by_direct_absorption_percent": 0.0}, "ground_state": {"method": "r²SCAN+U", "program": "dft", "energy_above_hull_meV_per_atom": 0, "magnetic_order": "antiferromagnetic"}, "notes_on_the_results": {"notes": ["Every transition is moved up by 0.89 eV, which makes the least direct gap 5.06 eV, as in HSE06. That is also its band gap.", "The transition across r²SCAN+U's least direct gap is forbidden or nearly so: its Kane energy 2|p|²/m is under 0.01 eV. The first transition at that point whose mean Kane energy is 1 eV or more lies 1.73 eV higher.", "Direct absorption that is under 1 per μm, but can still matter in a thick piece, begins at the least direct gap of 5.06 eV.", "Some polarisation reaches 1 per μm at 5.76 eV, and at 5.95 eV all of them do, a spread of 0.19 eV. By axis, it is first reached at 5.79 eV across c and 5.93 eV along c.", "Up to 12 eV, the mean ε₂, smoothed by 0.1 eV, has a peak of 4.2 at 8.4 eV."]}, "run_times": {"this_property": ["HSE06 single point with band energies (22 atoms, 18 k-points, bands at 6 k-points, spin-polarised): 27 s on 16 vCPUs (AMD EPYC).", "r²SCAN+U single point with independent-particle optics (22 atoms, 160 k-points, 170 bands, k·p interpolation between the k-points, spin-polarised): 67 s on 16 vCPUs (AMD EPYC).", "r²SCAN+U single point with independent-particle optics (22 atoms, 160 k-points, 1 k-point for the optics, 67 empty bands, spin-polarised): 31 s on 16 vCPUs (AMD EPYC).", "Together these used 33 vCPU-minutes."]}}